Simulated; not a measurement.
{"formula": "Pd2CrSe4", "space_group": "P4_122", "property": "Bader charges", "method": {"name": "r²SCAN, with Bader's analysis of the density", "program": "our DFT code", "known_error": "In our tests on over 100 crystals, our DFT code's and VASP's mean charges of an element differed by 0.01 e in the median, and by about 0.3 e at most, in perchlorates, where our DFT code's match a calculation with all the electrons."}, "notes": ["Sites are numbered by element in the order of the structure's list, and are given only where an element's atoms differ by 0.05 e or more.", "A Bader charge is not an oxidation state: in a salt it's usually smaller, and in an alloy it also counts how the atoms share the space.", "Our own script averages the atoms' charges, and gives any maximum of the density on a bond between two like atoms of a non-metal or metalloid to those atoms.", "Electrons between the atoms, as in an electride, count as an atom's unless the density has a maximum there.", "The remaining notes are on the crystal's structure and ground state.", "Without a U, r²SCAN can turn an insulating sulfide or selenide with moments into a metal, as r²SCAN did GaV₄S₈ in our tests, though most such metals had no gap in HSE06 either.", "r²SCAN can give a metal moments that are too large, or that the real one lacks, and can choose the wrong order."], "caution": "The crystal's structure or ground state is in some doubt; see the notes after the results.", "values": {"mean_charges_e": {"Pd": 0.23, "Cr": 1.21, "Se": -0.42}, "charges_of_unlike_sites_e": {"Pd1": 0.3, "Pd2": 0.16, "Se1": -0.33, "Se2": -0.51}, "mean_basin_volumes_Å3": {"Pd": 18.8, "Cr": 10.7, "Se": 24.2}}, "structure": {"cell": {"a": 7.426, "c": 10.536}, "sites": [["Pd", "4a", 0, 0.2565, 0], ["Pd", "4c", 0.2421, 0.2421, 0.375], ["Cr", "4b", 0.5, 0.2561, 0], ["Se", "8d", 0.0247, 0.2514, 0.7608], ["Se", "8d", 0.2521, 0.4867, 0.9895]], "relaxed_in": "r²SCAN", "starting_structure": "a calculated one from the Alexandria database"}, "ground_state": {"method": "r²SCAN", "program": "our DFT code", "energy_above_hull_meV_per_atom": 43, "magnetic_order": "antiferromagnetic", "kind_of_order_is_decided_in_this_method": false}, "notes_on_the_results": {"notes": ["The remaining notes are on the crystal's structure and ground state.", "The magnetic order is undecided, since the lowest states are too close to rank with confidence."]}, "run_times": {"this_property": ["Our DFT code, r²SCAN single point with Bader charges (56 atoms, 96 k-points, spin-polarised): 9.2 min on 16 vCPUs (AMD EPYC)."]}}